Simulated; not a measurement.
{"formula": "Ba4NiZn3", "space_group": "Pmm2", "property": "optical response and colour of a metal", "method": {"name": "r²SCAN", "program": "dft", "known_error": "In our tests on 21 metals, its reflectance near 633 nm missed the measured one by 4 percentage points in the median, but by 19 to 28 in copper, TiN and AuAl₂, and in an earlier test by 38 in VN."}, "notes": ["The spectrum is that of independent particles, without local fields or spin–orbit coupling. The free electrons' damping isn't calculated, but taken as 0.1 eV. The transitions between bands are smeared by 0.1 eV, and their lifetimes, which would smooth peaks and dips, are left out.", "A reflectance is a flat surface's at normal incidence, and the colour is that of its mirror reflection in daylight. They and ε are means over polarisations. The film is free-standing and has that mean ε, and the sunlight is AM1.5G. The sphere is far smaller than the wavelength, and a value for a range is a mean over photon energy.", "Local fields would change ε most for light polarised perpendicular to its layers.", "The lowest plasmon is taken as the first energy at which ε₁ rises through zero with an ε₂ under 2, or under 5 if that zero is sharp. The strongest peak of energy loss can lie far higher."], "caution": "The crystal's structure or ground state is in some doubt; see the notes after the results.", "values": {"unscreened_plasma_energy_of_free_electrons_eV": 2.73, "least_unscreened_plasma_energy_over_polarisations_eV": 1.9, "polarisation_of_plasmon_and_onset": "along a", "lowest_plasmon_eV": 7.15, "interband_onset_eV": null, "reflectance_percent": {"450 nm": 51, "550 nm": 57, "633 nm": 59, "650 nm": 59}, "permittivity_at_633_nm": {"ε1": -6.7, "ε2": 11}, "interband_ε2": {"0.5 eV": 69, "0.75 eV": 42, "1 eV": 32, "1.25 eV": 20, "1.5 eV": 15, "2 eV": 11, "3 eV": 5.0, "5 eV": 3.0}, "plasmonic_quality_−ε1/ε2_at_633_nm": 0.58, "colour_CIELAB": {"L*": 81, "a*": -1, "b*": 5, "C*": 5}, "sunlight_absorbed_by_an_opaque_piece_percent": 39, "daylight_through_a_10_nm_film_percent": 42, "width_of_hyperbolic_range_eV": 0.0, "absorption_of_a_small_sphere_in_water_um2_per_um3": {"400 to 700 nm": 36, "700 to 1350 nm": 7.3}, "mean_interband_ε2_from_800_to_2500_nm": 33}, "structure": {"cell": {"a": 4.545, "b": 4.615, "c": 13.536}, "sites": [["Ba", "1a", 0, 0, 0], ["Ba", "1b", 0, 0.5, 0.4893], ["Ba", "1c", 0.5, 0, 0.7145], ["Ba", "1d", 0.5, 0.5, 0.2332], ["Ni", "1a", 0, 0, 0.3391], ["Zn", "1b", 0, 0.5, 0.8098], ["Zn", "1c", 0.5, 0, 0.4073], ["Zn", "1d", 0.5, 0.5, 0.9056]], "relaxed_in": "r²SCAN", "starting_structure": "a guess, made by putting other elements into a known structure and scaling its cell"}, "ground_state": {"method": "r²SCAN", "program": "dft", "energy_above_hull_meV_per_atom": 74, "magnetic_order": "none"}, "notes_on_the_results": {"notes": ["The free electrons' plasma energy is 2.73 eV (3.5 along a, 2.5 along b and 1.9 along c). The plasmon is given for light polarised along a, where the crystal conducts best. With the transitions between bands, the lowest plasmon lies at 7.15 eV, where that polarisation's ε₁ rises through zero and ε₂, with the free electrons' part, is 1.2. By axis, the lowest plasmons are: 7.15 eV along a, 7.51 eV (a zero at 4.14 eV is too damped) along b and 7.27 eV (a zero at 0.16 eV is too damped) along c.", "For light polarised along a, the ε₂ of the transitions between bands is already over 1 at 0.3 eV, the lowest energy that is looked at, so no onset is given. A clear window, in which it stays under 1 just above the plasmon, is looked for only where the plasmon lies under 5 eV.", "At 633 nm, by axis, ε is −10 + 13i along a, −5.9 + 12i along b and −3.9 + 9.8i along c. Depending on the polarisation, it reflects 67% along a, 58% along b and 52% along c, a contrast of 15 points.", "The absorption of a small sphere of it in water has no strong, clear peak between 0.5 and 5 eV, but rises to 89 μm² per μm³ by 5 eV. The sphere's plasmon needs ε₁ near −3.5 and a small ε₂.", "From 4.57 eV to 5.01 eV, ε₁ is negative for one polarisation and positive for another, and that is the widest of several such stretches. But to count as hyperbolic it has to be larger in size than ε₂ in both, and no such range is 0.05 eV wide. Within that stretch it comes nearest at 4.68 eV, where ε is −1.3 + 2.3i along a, 0.49 + 3.3i along b and −0.88 + 3.2i along c.", "The remaining notes are on the crystal's structure and ground state.", "The crystal's relaxation moved far from the starting structure."]}, "run_times": {"this_property": ["r²SCAN single point with independent-particle optics (8 atoms, 200 k-points, 149 bands, k·p interpolation between the k-points): 3.6 min on 4 vCPUs (AMD EPYC)."]}}